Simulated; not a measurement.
{"formula": "Fe3Co", "space_group": "P-1", "property": "electric field gradients and quadrupole couplings", "method": {"name": "r²SCAN", "program": "dft", "known_error": "In our tests on 74 crystals, none a known magnet or with a U, 83 quadrupole couplings lay typically 10% from the measured ones, but small ones can be far off, and in four salts with nearly degenerate d orbitals Fe's Mössbauer splittings were mostly 1.6 to 3 times too large."}, "notes": ["The gradients are for atoms at rest. Vzz is the tensor's principal value of largest size. A coupling is the size of eQVzz/h, for the isotope's tabulated quadrupole moment Q (Stone, IAEA, INDC(NDS)-0833, 2021). A site's number counts its element's sites in the structure's order.", "The gradients are those of the magnetic state, whose order, uneven filling of the orbitals or slight distortion can give a site a gradient or an asymmetry that the structure's symmetry forbids. Where it makes a site's atoms differ, the largest is given. An NQR line leaves out the hyperfine field of that order, which would split it.", "The remaining notes are on the crystal's structure and ground state.", "r²SCAN puts the magnetic metals Cr, Fe and Co too low in energy beside many of their compounds, so one that has been made can seem unstable, most of all where that element is among its competing phases.", "r²SCAN can give a metal moments that are too large, or that the real one lacks, and can choose the wrong order."], "caution": "Some of these results are doubtful; see the notes after them.", "values": {"sites": {"Fe1": {"Vzz_1e21_V_per_m2": -1.66, "asymmetry": 0.7}, "Fe2": {"Vzz_1e21_V_per_m2": 1.29, "asymmetry": 0.61}, "Fe3": {"Vzz_1e21_V_per_m2": 1.75, "asymmetry": 0.58}, "Co": {"Vzz_1e21_V_per_m2": 1.05, "asymmetry": 0.63, "Vzz_axis": "at 58° to its shortest bond (to Fe)", "isotope": "59Co", "quadrupole_coupling_size_MHz": 10.7, "highest_NQR_line_MHz": 2.19}}}, "structure": {"cell": {"a": 4.724, "b": 4.719, "c": 4.909, "alpha": 99.88, "beta": 99.96, "gamma": 117.31}, "sites": [["Fe", "2i", 0.0004, 0.2555, 0.1262], ["Fe", "2i", 0.4928, 0.2492, 0.8737], ["Fe", "2i", 0.4974, 0.751, 0.6255], ["Co", "2i", 0.0007, 0.7511, 0.3743]], "relaxed_in": "r²SCAN", "starting_structure": "a calculated one from the Alexandria database"}, "ground_state": {"method": "r²SCAN", "program": "dft", "energy_above_hull_meV_per_atom": 16, "magnetic_order": "ferromagnetic"}, "notes_on_the_results": {"notes": ["By Löwdin's projections, Co's d orbitals hold 7.76 electrons, and dxy + dx²−y² − (dxz + dyz)/2 − dz² is +0.03, with z along the axis of Vzz. These counts move charge from anions to cations, so they compare only between sites with like neighbours, and to about 0.03 electron. A positive imbalance makes Vzz more positive, but uneven p orbitals, which aren't counted, often outweigh it.", "At Fe1, Fe2 and Fe3, a coarser mesh of k-points may change the gradient by up to a quarter, or by 0.04 × 10²¹ V/m² where it is small.", "The remaining notes are on the crystal's structure and ground state.", "Another structure of this formula, one from the Materials Project in space group P4/mmm, lies 10 meV per atom below the crystal."]}, "run_times": {"this_property": ["r²SCAN single point with electric field gradients, 2 runs (8 atoms, spin-polarised): 3.6 min (2,310 k-points) and 5.8 min (4,624 k-points) on 16 vCPUs (AMD EPYC).", "r²SCAN single point (8 atoms, 1,100 k-points, spin-polarised): 2.2 min on 16 vCPUs (AMD EPYC).", "Together these used 3.1 vCPU-hours."]}}